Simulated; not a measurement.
{"formula": "NpNCl", "space_group": "R-3m", "property": "Bader charges", "method": {"name": "r²SCAN+rVV10, with Bader's analysis of the density", "program": "our DFT code", "known_error": "In our tests on over 100 crystals, our DFT code's and VASP's mean charges of an element differed by 0.01 e in the median, and by about 0.3 e at most, in perchlorates, where our DFT code's match a calculation with all the electrons."}, "notes": ["A Bader charge is not an oxidation state: in a salt it's usually smaller, and in an alloy it also counts how the atoms share the space.", "Our own script averages the atoms' charges, and gives any maximum of the density on a bond between two like atoms of a non-metal or metalloid to those atoms.", "The remaining notes are on the crystal's structure and ground state.", "A partly filled 5f shell has several states in r²SCAN, and a calculation can end in one that is up to 0.1 eV per atom above the lowest, with another gap and another ranking of the magnetic orders.", "The ground state's moments on neptunium are the spins alone, without the orbital moments that spin–orbit coupling brings. The real moments on neptunium, and their order, may be quite different, or they may vanish.", "r²SCAN puts the filled 5f levels of neptunium too high and the empty ones too low, so the real gap may be much wider than r²SCAN's, as it was by 1.5 to 2 eV in our tests of three dioxides.", "r²SCAN+rVV10 can choose the wrong magnetic order, or give one to a crystal that really has none."], "caution": "The crystal's structure or ground state is in some doubt; see the notes after the results.", "values": {"mean_charges_e": {"Np": 2.18, "N": -1.51, "Cl": -0.67}, "mean_basin_volumes_Å3": {"Np": 17.5, "N": 12.9, "Cl": 28.7}}, "structure": {"cell": {"a": 3.811, "c": 28.299}, "sites": [["Np", "6c", 0, 0, 0.2169], ["N", "6c", 0, 0, 0.1365], ["Cl", "6c", 0, 0, 0.385]], "relaxed_in": "r²SCAN+rVV10", "starting_structure": "a calculated one from the Open Quantum Materials Database"}, "ground_state": {"method": "r²SCAN+rVV10", "program": "our DFT code", "energy_above_hull_meV_per_atom": null, "magnetic_order": "ferromagnetic", "kind_of_order_is_decided_in_this_method": false}, "notes_on_the_results": {"notes": ["The remaining notes are on the crystal's structure and ground state.", "The magnetic order is undecided, since the lowest states are too close to rank with confidence.", "The f electrons can settle in several states here, and a plain start needn't reach the lowest. So after a first relaxation and search of the magnetic orders, our DFT code searched for it, on coarse settings and with no symmetry imposed. The r²SCAN+rVV10 structure and order were then found again, starting from that search's orbitals, which may have less symmetry than the structure that is given. A lower state may still exist, as in a larger cell. The crystal isn't compared with competing phases, since their orbitals weren't searched in that way. Even so, it lies at least about 40 meV per atom above another structure of this formula, one built by analogy with a form of UNCl. The ground state wasn't run with spin–orbit coupling, since such a run can't be started from chosen orbitals here."]}, "run_times": {"this_property": ["Our DFT code, r²SCAN+rVV10 single point with Bader charges (6 atoms, 392 k-points, spin-polarised): 4.9 min on 4 vCPUs (Intel Xeon)."]}}